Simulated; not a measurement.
{"formula": "AgZnCo2F8", "space_group": "Cmmm", "property": "dielectric response", "method": {"name": "r²SCAN+U (U = 2.3 eV on Co) finite displacements for the vibrations and the Born charges, by forces and Berry phases, and HSE06 perturbation theory for the electronic permittivity, at 0 K, in its magnetic order and averaged over that order's domains", "program": "dft", "known_error": "In our tests of this method on magnetic insulators in which HSE06 gave a value, most of them with a U, the electronic permittivity was typically 5% from the measured one (12 crystals, whose mean errors reached 10%), and the static one typically 7% (15, many measured at room temperature, whose mean errors reached 21%), but no tested crystal had a moment on a 4d or 5d metal."}, "notes": ["Perturbation theory here doesn't take r²SCAN with spin, so the electronic permittivity is HSE06's, on the same structure.", "The indices and the reflectance, at normal incidence, hold well below the gap and above the vibrations, and the polarisability is by Clausius and Mossotti's relation. A single permittivity is a mean over directions, and the single index and the reflectance follow from the mean electronic permittivity. The principal indices are listed lowest first, and the birefringence is their spread.", "Tensors have x along a and y in the plane of a and b, and a Born tensor is that of the atom at its site's listed position, with a row for each direction of the field. An element's sites are numbered in the structure's order.", "The listed frequencies are harmonic, at Γ and transverse, with each degenerate set given once. Stability away from Γ wasn't calculated.", "The remaining notes are on the crystal's structure and ground state.", "r²SCAN+U can choose the wrong magnetic order, or give one to a crystal that really has none."], "caution": "Some of these results are doubtful; see the notes after them.", "values": {"static_permittivity": 7.02, "electronic_permittivity": 3.09, "ionic_permittivity": 3.92, "refractive_index": 1.76, "principal_refractive_indices": [1.682, 1.751, 1.84], "birefringence": 0.157, "reflectance_below_the_gap": 0.076, "electronic_polarisability_Å3_per_formula_unit": 14.5, "static_permittivity_tensor": [[6.56, 0, 0], [0, 8.43, 0], [0, 0, 6.06]], "electronic_permittivity_tensor": [[3.07, 0, 0], [0, 3.39, 0], [0, 0, 2.83]], "born_charges_e": [{"site": "Ag", "mean": 2.28, "tensor": [[2.14, 0, 0], [0, 2.89, 0], [0, 0, 1.81]]}, {"site": "Zn", "mean": 2.42, "tensor": [[1.91, 0, 0], [0, 2.39, 0], [0, 0, 2.95]]}, {"site": "Co", "mean": 2.17, "tensor": [[2.23, 0, 0], [0, 1.95, 0], [0, 0, 2.33]]}, {"site": "F1", "mean": -0.94, "tensor": [[-0.52, 0, 0], [0, -1.82, 0], [0, 0, -0.48]]}, {"site": "F2", "mean": -1.32, "tensor": [[-0.67, 0, 0], [0, -1.47, 0], [0, 0, -1.82]]}, {"site": "F3", "mean": -1.13, "tensor": [[-1.53, 0, -0.13], [0, -0.66, 0], [0.49, 0, -1.21]]}], "infrared_active_frequencies_cm-1": [86, 123, 139, 155, 164, 181, 217, 235, 261, 308, 326, 332, 362, 375, 395, 422, 427], "permittivity_that_each_adds": [0.04, 0.18, 0.01, 0.99, 0.17, 0.55, 0.0, 0.0, 0.01, 0.21, 0.65, 0.02, 0.11, 0.0, 0.51, 0.38, 0.08], "other_optical_frequencies_cm-1": [48, 51, 130, 144, 158, 159, 182, 226, 243, 264, 310, 346, 363, 395, 435, 493], "highest_polar_longitudinal_frequency_cm-1": 503}, "structure": {"cell": {"a": 6.71, "b": 6.651, "c": 6.611}, "sites": [["Ag", "2a", 0, 0, 0], ["Zn", "2d", 0, 0, 0.5], ["Co", "4l", 0, 0.5, 0.2594], ["F", "4i", 0, 0.3155, 0], ["F", "4j", 0, 0.3037, 0.5], ["F", "8o", 0.206, 0, 0.2743]], "relaxed_in": "r²SCAN+U (U = 2.3 eV on Co)", "starting_structure": "a calculated one from the Alexandria database"}, "ground_state": {"method": "r²SCAN+U", "program": "dft", "energy_above_hull_meV_per_atom": 30, "magnetic_order": "antiferromagnetic"}, "notes_on_the_results": {"notes": ["Of the 3.92 that the ions add to the mean permittivity, 0.99 comes from the vibration at 155 cm⁻¹ (kinetic energy 56% F, 21% Zn and 19% Co), 0.65 from that at 326 cm⁻¹ (80% F and 13% Zn) and 0.55 from that at 181 cm⁻¹ (72% F and 19% Zn). The lowest vibration that adds 0.1 or more is at 123 cm⁻¹ (46% Ag, 40% F and 14% Zn), and adds 0.18. The polar vibrations' mean frequency, weighted by what each adds and taken over inverse squares, is 205 cm⁻¹. That leaves out those under 123 cm⁻¹, which together add only 0.04.", "The lowest optical vibration's kinetic energy is 95% F, and the highest one's 96% F.", "Where the gap without exact exchange is narrow or closed, as it is here, HSE06's electronic permittivity can be far off.", "Whether it has a gap depends on its magnetic state, since it is a metal in at least one other that was tried.", "The structure's symmetry forbids piezoelectricity.", "A comparison in PBEsol, with a U of 5 eV on Ag and 3.32 eV on Co, on the crystal relaxed again, gave no result. One of its runs stopped before its end. That relaxation, and any run in PBEsol with phonons or Berry phases, count in this record's times, but not in its values.", "The remaining notes are on the crystal's structure and ground state.", "In its magnetic order, a distortion shifts atoms by up to 0.01 Å, which is averaged out in the structure that is given.", "The crystal has moments on Ag, which has no U, and in our tests on such compounds the gap in r²SCAN+U was typically a third of HSE06's."]}, "run_times": {"this_property": ["r²SCAN+U finite-difference Γ-point phonons with their ground state (24 atoms, 120 k-points, spin-polarised): 67 min on 16 vCPUs (Intel Xeon).", "r²SCAN+U single point with Berry-phase polarisation, 43 runs (24 atoms, 192 k-points, spin-polarised): 34 s to 4.2 min each on 16 vCPUs, summing to 1.7 h.", "HSE06 single point (24 atoms, 30 k-points, spin-polarised): 30 min on 16 vCPUs (Intel Xeon).", "HSE06 DFPT permittivity and Born charges with their ground state (24 atoms, 30 k-points, further k-points of its own for the field's response, spin-polarised): 26 min on 32 vCPUs (Intel Xeon).", "PBEsol+U single point, 4 runs (24 atoms, spin-polarised): from 11 s (16 k-points, light settings) to 26 s (36 k-points) on 4 vCPUs (AMD EPYC), summing to 78 s.", "PBEsol+U single point, 2 runs (24 atoms, spin-polarised): 28 s (128 k-points) and 32 s (120 k-points) on 16 vCPUs (AMD EPYC).", "PBEsol+U search for the lowest filling of the orbitals, 2 runs (24 atoms, 12 k-points, spin-polarised, light settings): 18 s to 4.2 min each on 4 vCPUs (AMD EPYC).", "PBEsol+U relaxation (24 atoms, 72 k-points, spin-polarised, 8 steps): 47 s on 16 vCPUs (AMD EPYC).", "PBEsol+U single point with band energies, 2 runs (24 atoms, 120 k-points, spin-polarised): 31 s (bands at 25 k-points) and 54 s (bands at 121 k-points) on 16 vCPUs (AMD EPYC).", "PBEsol+U DFPT Γ-point phonons, permittivity and Born charges with their ground state, unfinished (24 atoms, 120 k-points, spin-polarised): 2.1 h on 16 vCPUs (Intel Xeon).", "Together these used 100 vCPU-hours."]}}